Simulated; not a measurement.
{"series": "A free film of monoclinic (P2₁/c) ZrO2 with (001) faces, 4 layers of cations thick, at its crystal's own lattice, with both faces ended alike", "what_changes": "the ending", "about": "These values are gathered from the members' own records, and the series may have further members that aren't given here. A pair of members is compared in the methods that have both. The methods disagree on it if two put it in opposite orders, each by more than any stated margin, and it's otherwise too close to tell if one is within that margin. Signs are counted likewise. A percentage is null where the mean size is within the margin. Agreement between methods doesn't show that they're right.", "quantities": [{"quantity": "the film's gap, in eV", "methods_and_checks": [{"for": ["bare"], "about": "Single points, in VASP unless another code is named, on r²SCAN+rVV10 structures that the learned potential PET-MAD searched, at 0 K with static nuclei. One-shot HSE06 is HSE06's energy and levels on r²SCAN+rVV10's orbitals, without self-consistency. The crystals' ionisation energies in HSE06, one-shot or self-consistent, against 9 from photoemission on oxides and GaN: 7% off on average (our mark is 10%), and 3 are too large in size; the changes between them are 71% off (mark 50%), and 24 of 27 go the right way. This missed our marks. A search with twice the effort, from another seed, found a lower form, by over 0.02 J/m², in 0 of 40 bare films that keep their phase. The largest gain was 0.00 J/m², or 0% of their mean surface energy. The records give the forms so found, but a film with no such start may have missed as much. One-shot gaps are wider than self-consistent ones by 10% in TiO2, 32% in CeO2, and within 5% of them in our other compounds that had both."}, {"for": ["2 × (H2O taken up) on each face"], "about": "Single points, in VASP unless another code is named, on r²SCAN+rVV10 structures that the learned potential PET-MAD searched, at 0 K with static nuclei. One-shot HSE06 is HSE06's energy and levels on r²SCAN+rVV10's orbitals, without self-consistency. The crystals' ionisation energies in HSE06, one-shot or self-consistent, against 9 from photoemission on oxides and GaN: 7% off on average (our mark is 10%), and 3 are too large in size; the changes between them are 71% off (mark 50%), and 24 of 27 go the right way. This missed our marks. A search with twice the effort, from another seed, found a lower form, by over 0.02 J/m², in 3 of 34 films with an ending or moved ions that keep their phase. The largest gain was 0.09 J/m², or 8% of their mean surface energy. The records give the forms so found, but a film with no such start may have missed as much. With hydrogen on the faces, the levels depend on which of several nearly tied arrangements is lowest. In 33 of our first 94 watered films with several forms, those within 0.1 eV of each other differed by over 0.5 eV in the vacuum's step, and by up to 1.9 eV, or 30% of an ionisation energy. One-shot gaps are wider than self-consistent ones by 10% in TiO2, 32% in CeO2, and within 5% of them in our other compounds that had both."}, {"for": ["2 × (O replaced by 2 F) on each face"], "about": "Single points, in VASP unless another code is named, on r²SCAN+rVV10 structures that the learned potential PET-MAD searched, at 0 K with static nuclei. One-shot HSE06 is HSE06's energy and levels on r²SCAN+rVV10's orbitals, without self-consistency. The crystals' ionisation energies in HSE06, one-shot or self-consistent, against 9 from photoemission on oxides and GaN: 7% off on average (our mark is 10%), and 3 are too large in size; the changes between them are 71% off (mark 50%), and 24 of 27 go the right way. This missed our marks. A search with twice the effort, from another seed, found a lower form, by over 0.02 J/m², in 3 of 34 films with an ending or moved ions that keep their phase. The largest gain was 0.09 J/m², or 8% of their mean surface energy. The records give the forms so found, but a film with no such start may have missed as much. One-shot gaps are wider than self-consistent ones by 10% in TiO2, 32% in CeO2, and within 5% of them in our other compounds that had both."}], "members": [{"member": "bare", "r²SCAN+rVV10": 3.97, "one-shot HSE06": 5.17, "HSE06": 5.05}, {"member": "2 × (H2O taken up) on each face", "r²SCAN+rVV10": 4.28, "one-shot HSE06": 5.48, "HSE06": 5.39}, {"member": "2 × (O replaced by 2 F) on each face", "r²SCAN+rVV10": 4.47, "one-shot HSE06": 5.7, "HSE06": 5.6}], "agreement": {"margin": 0.05, "all methods": {"on_each_member's_sign": {"agree": 3, "disagree": 0}, "on_each_pair's_order": {"agree": 3, "disagree": 0}}, "one-shot HSE06 against r²SCAN+rVV10": {"on_each_member's_sign": {"agree": 3, "disagree": 0}, "on_each_pair's_order": {"agree": 3, "disagree": 0}, "mean_difference": 1.21, "mean_absolute_difference_as_percent_of_the_mean_size": 28.5, "mean_absolute_difference_in_changes_between_members_as_percent_of_their_mean_size": 6.0}, "HSE06 against r²SCAN+rVV10": {"on_each_member's_sign": {"agree": 3, "disagree": 0}, "on_each_pair's_order": {"agree": 3, "disagree": 0}, "mean_difference": 1.11, "mean_absolute_difference_as_percent_of_the_mean_size": 26.1, "mean_absolute_difference_in_changes_between_members_as_percent_of_their_mean_size": 10.0}}}, {"quantity": "the crystal's ionisation energy through the film's faces, as their mean, in eV", "methods_and_checks": [{"for": ["bare"], "about": "Single points, in VASP unless another code is named, on r²SCAN+rVV10 structures that the learned potential PET-MAD searched, at 0 K with static nuclei. One-shot HSE06 is HSE06's energy and levels on r²SCAN+rVV10's orbitals, without self-consistency. The crystals' ionisation energies in HSE06, one-shot or self-consistent, against 9 from photoemission on oxides and GaN: 7% off on average (our mark is 10%), and 3 are too large in size; the changes between them are 71% off (mark 50%), and 24 of 27 go the right way. This missed our marks. A search with twice the effort, from another seed, found a lower form, by over 0.02 J/m², in 0 of 40 bare films that keep their phase. The largest gain was 0.00 J/m², or 0% of their mean surface energy. The records give the forms so found, but a film with no such start may have missed as much. One-shot gaps are wider than self-consistent ones by 10% in TiO2, 32% in CeO2, and within 5% of them in our other compounds that had both."}, {"for": ["2 × (H2O taken up) on each face"], "about": "Single points, in VASP unless another code is named, on r²SCAN+rVV10 structures that the learned potential PET-MAD searched, at 0 K with static nuclei. One-shot HSE06 is HSE06's energy and levels on r²SCAN+rVV10's orbitals, without self-consistency. The crystals' ionisation energies in HSE06, one-shot or self-consistent, against 9 from photoemission on oxides and GaN: 7% off on average (our mark is 10%), and 3 are too large in size; the changes between them are 71% off (mark 50%), and 24 of 27 go the right way. This missed our marks. A search with twice the effort, from another seed, found a lower form, by over 0.02 J/m², in 3 of 34 films with an ending or moved ions that keep their phase. The largest gain was 0.09 J/m², or 8% of their mean surface energy. The records give the forms so found, but a film with no such start may have missed as much. With hydrogen on the faces, the levels depend on which of several nearly tied arrangements is lowest. In 33 of our first 94 watered films with several forms, those within 0.1 eV of each other differed by over 0.5 eV in the vacuum's step, and by up to 1.9 eV, or 30% of an ionisation energy. One-shot gaps are wider than self-consistent ones by 10% in TiO2, 32% in CeO2, and within 5% of them in our other compounds that had both."}, {"for": ["2 × (O replaced by 2 F) on each face"], "about": "Single points, in VASP unless another code is named, on r²SCAN+rVV10 structures that the learned potential PET-MAD searched, at 0 K with static nuclei. One-shot HSE06 is HSE06's energy and levels on r²SCAN+rVV10's orbitals, without self-consistency. The crystals' ionisation energies in HSE06, one-shot or self-consistent, against 9 from photoemission on oxides and GaN: 7% off on average (our mark is 10%), and 3 are too large in size; the changes between them are 71% off (mark 50%), and 24 of 27 go the right way. This missed our marks. A search with twice the effort, from another seed, found a lower form, by over 0.02 J/m², in 3 of 34 films with an ending or moved ions that keep their phase. The largest gain was 0.09 J/m², or 8% of their mean surface energy. The records give the forms so found, but a film with no such start may have missed as much. One-shot gaps are wider than self-consistent ones by 10% in TiO2, 32% in CeO2, and within 5% of them in our other compounds that had both."}], "members": [{"member": "bare", "r²SCAN+rVV10": 7.64, "one-shot HSE06": 8.38, "HSE06": 8.36}, {"member": "2 × (H2O taken up) on each face", "r²SCAN+rVV10": 6.39, "one-shot HSE06": 7.12, "HSE06": 7.1}, {"member": "2 × (O replaced by 2 F) on each face", "r²SCAN+rVV10": 9.35, "one-shot HSE06": 10.08, "HSE06": 10.19}], "agreement": {"margin": 0.05, "all methods": {"on_each_member's_sign": {"agree": 3, "disagree": 0}, "on_each_pair's_order": {"agree": 3, "disagree": 0}}, "one-shot HSE06 against r²SCAN+rVV10": {"on_each_member's_sign": {"agree": 3, "disagree": 0}, "on_each_pair's_order": {"agree": 3, "disagree": 0}, "mean_difference": 0.733, "mean_absolute_difference_as_percent_of_the_mean_size": 9.4, "mean_absolute_difference_in_changes_between_members_as_percent_of_their_mean_size": 0.3}, "HSE06 against r²SCAN+rVV10": {"on_each_member's_sign": {"agree": 3, "disagree": 0}, "on_each_pair's_order": {"agree": 3, "disagree": 0}, "mean_difference": 0.757, "mean_absolute_difference_as_percent_of_the_mean_size": 9.7, "mean_absolute_difference_in_changes_between_members_as_percent_of_their_mean_size": 4.4}}}, {"quantity": "the mean surface stress, in N/m", "methods_and_checks": [{"for": ["bare"], "about": "Single points, in VASP unless another code is named, on r²SCAN+rVV10 structures that the learned potential PET-MAD searched, at 0 K with static nuclei. One-shot HSE06 is HSE06's energy and levels on r²SCAN+rVV10's orbitals, without self-consistency. It hasn't been checked against measurements. A search with twice the effort, from another seed, found a lower form, by over 0.02 J/m², in 0 of 40 bare films that keep their phase. The largest gain was 0.00 J/m², or 0% of their mean surface energy. The records give the forms so found, but a film with no such start may have missed as much."}, {"for": ["2 × (H2O taken up) on each face", "2 × (O replaced by 2 F) on each face"], "about": "Single points, in VASP unless another code is named, on r²SCAN+rVV10 structures that the learned potential PET-MAD searched, at 0 K with static nuclei. One-shot HSE06 is HSE06's energy and levels on r²SCAN+rVV10's orbitals, without self-consistency. It hasn't been checked against measurements. A search with twice the effort, from another seed, found a lower form, by over 0.02 J/m², in 3 of 34 films with an ending or moved ions that keep their phase. The largest gain was 0.09 J/m², or 8% of their mean surface energy. The records give the forms so found, but a film with no such start may have missed as much."}], "members": [{"member": "bare", "r²SCAN+rVV10": 3.38}, {"member": "2 × (H2O taken up) on each face", "r²SCAN+rVV10": 0.76}, {"member": "2 × (O replaced by 2 F) on each face", "r²SCAN+rVV10": -0.3}]}]}